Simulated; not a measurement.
{"formula": "ScTiNi4Ga2", "space_group": "P-6m2", "property": "Bader charges", "method": {"name": "r²SCAN, with Bader's analysis of the density", "program": "our DFT code", "known_error": "In our tests on over 100 crystals, our DFT code's and VASP's mean charges of an element differed by 0.01 e in the median, and by about 0.3 e at most, in perchlorates, where our DFT code's match a calculation with all the electrons."}, "notes": ["Sites are numbered by element in the order of the structure's list, and are given only where an element's atoms differ by 0.05 e or more.", "A Bader charge is not an oxidation state: in a salt it's usually smaller, and in an alloy it also counts how the atoms share the space.", "Our own script averages the atoms' charges, and gives any maximum of the density on a bond between two like atoms of a non-metal or metalloid to those atoms.", "Electrons between the atoms, as in an electride, count as an atom's unless the density has a maximum there."], "structure": {"cell": {"a": 4.009, "c": 7.841}, "sites": [["Sc", "1a", 0, 0, 0], ["Ti", "1d", "1/3", "2/3", 0.5], ["Ni", "2g", 0, 0, 0.3442], ["Ni", "2h", "1/3", "2/3", 0.1771], ["Ga", "2i", "2/3", "1/3", 0.2577]], "relaxed_in": "r²SCAN", "starting_structure": "a calculated one from the Open Quantum Materials Database"}, "values": {"mean_charges_e": {"Sc": 1.6, "Ti": 1.47, "Ni": -0.78, "Ga": 0.03}, "charges_of_unlike_sites_e": {"Ni1": -0.75, "Ni2": -0.82}, "mean_basin_volumes_Å3": {"Sc": 10.5, "Ti": 10.1, "Ni": 14.8, "Ga": 14.6}}, "ground_state": {"method": "r²SCAN", "program": "our DFT code", "energy_above_hull_meV_per_atom": 36, "magnetic_order": "none"}, "run_times": {"this_property": ["Our DFT code, r²SCAN single point with Bader charges (8 atoms, 1,008 k-points): 42 s on 4 vCPUs (AMD EPYC)."]}}